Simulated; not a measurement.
{"formula": "LuOsH5", "space_group": "Cmcm", "property": "electric field gradients and quadrupole couplings", "method": {"name": "r²SCAN", "program": "dft", "known_error": "These runs use's own PAW data, which differ from the ground state's."}, "notes": ["The gradients are for atoms at rest. Vzz is the tensor's principal value of largest size. A coupling is the size of eQVzz/h, for the isotope's tabulated quadrupole moment Q (Stone, IAEA, INDC(NDS)-0833, 2021). A site's number counts its element's sites in the structure's order.", "Spin–orbit coupling is left out, which can move the gradients at and beside Lu and Os. In our tests it moved some heavy elements' by next to nothing, and Bi's in Bi₂Se₃ by over half.", "We haven't compared a gradient at Os with measurement, so the known error doesn't cover it.", "Our tests had no ²H.", "The remaining notes are on the crystal's structure and ground state.", "The gap in r²SCAN is typically 20 to 30% too narrow, by our tests.", "With spin–orbit coupling a gap in r²SCAN is usually too narrow, so it needn't be nearer the real one than the gap without."], "structure": {"cell": {"a": 4.672, "b": 8.231, "c": 6.041}, "sites": [["Lu", "4c", 0, 0.3267, 0.25], ["Os", "4a", 0, 0, 0], ["H", "4c", 0, 0.8849, 0.25], ["H", "16h", 0.2322, 0.3718, 0.5644]], "relaxed_in": "r²SCAN", "starting_structure": "a guess, made by putting other elements into another crystal's structure, and relaxing or resizing it with learned potentials"}, "values": {"sites": {"Lu": {"Vzz_1e21_V_per_m2": -9.15, "asymmetry": 0.15, "isotope": "175Lu", "quadrupole_coupling_size_MHz": 772, "highest_NQR_line_MHz": 165}, "Os": {"Vzz_1e21_V_per_m2": 35.8, "asymmetry": 0.03, "Vzz_axis": "at 82° to the line to its nearest atom, an H", "isotope": "189Os", "quadrupole_coupling_size_MHz": 745, "highest_NQR_line_MHz": 373}, "H1": {"Vzz_1e21_V_per_m2": 0.57, "asymmetry": 0.73, "isotope": "2H", "quadrupole_coupling_size_MHz": 0.04, "highest_NQR_line_MHz": 0.037}, "H2": {"Vzz_1e21_V_per_m2": 1.11, "asymmetry": 0.37, "isotope": "2H", "quadrupole_coupling_size_MHz": 0.077, "highest_NQR_line_MHz": 0.065}}}, "ground_state": {"method": "r²SCAN", "program": "dft", "energy_above_hull_meV_per_atom": 0, "magnetic_order": "none"}, "notes_on_the_results": {"notes": ["Among the atoms of Os, Vzz lies along 2 different directions.", "By Löwdin's projections in the DFT code, Os's d orbitals hold 7.23 electrons, and dxy + dx²−y² − (dxz + dyz)/2 − dz² is +0.06, with z along the axis of Vzz. These counts move charge from anions to cations, so they compare only between sites with like neighbours, and to about 0.03 electron. A positive imbalance makes Vzz more positive, but uneven p orbitals, which aren't counted, often outweigh it."]}, "run_times": {"this_property": ["r²SCAN single point with electric field gradients (14 atoms, 384 k-points): 25 s on 4 vCPUs (Intel Xeon).", "r²SCAN single point (14 atoms, 384 k-points): 23 s on 4 vCPUs (Intel Xeon).", "Together these used 3.2 vCPU-minutes."]}}